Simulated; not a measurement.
{"capacitor": "A film of polar (Pca2₁) HfO₂ (001), 8 cation planes thick, at the polar bulk's lattice, between Ta(110) electrodes", "model": "It's a periodic stack at 0 K, which starts as one domain with abrupt, coherent interfaces, though the search may move their outermost anions. One slab of the electrode joins the film's top to the next image's bottom, which shorts the capacitor. The cell's area is 78.5 Å², each plane has 6 of the film's cations, and the electrodes are strained onto it. Unless a change is named, the film starts stoichiometric, with each face ending in half of a plane of O, one for each outermost cation. Polarisation is counted from the cubic fluorite's, with every O kept between its two planes of cations.", "method": "Plane-wave PAW DFT in VASP 6.6.1 at 520 eV, with 2 irreducible k-points, Gaussian smearing of 0.15 eV and no spin. For each face the learned potential PET-MAD proposed structures, from a basin-hopping search of the registry and the outermost atoms' places, at one orientation of the electrode. Where it found several low ones, they were ranked by three DFT steps each, in a film of 6 cation planes whose middle was held as in the bulk. The whole stack's atoms and its third cell vector were then relaxed in r²SCAN+rVV10, with PET-MAD proposing the steps. Every other method is a single point on that structure. A barrier is the distance from the Fermi level to the film's band edge, extrapolated to its outermost cations along the straight line of the electrostatic potential at its middle's atoms, whose slope is the field. In a polar (001) fluorite that line is fitted with a tail from each face, which falls to 31% a plane, so its field is the one that the middle would have without the faces' distortions. r²SCAN+rVV10's edges are those of a crystal that repeats the film's middle, on a Γ-centred mesh and without spin–orbit coupling. Each other method's edges are those, moved by its difference from r²SCAN+rVV10 in the bulk. r²SCAN+rVV10, PBEsol, LDA and RPBE, whose gaps are too small, are each self-consistent in the whole stack, as is TASK, whose gap is wider. The values with HSE06's edges keep r²SCAN+rVV10's potential and Fermi level in the stack. The polarisation is the Berry phase of the crystal that repeats the middle, and the displacement field adds the electrons' response to the film's field, by PBEsol's optical permittivity. A layer's offset is null where it lacks a fifth or more of the bulk's anions. A contact is a pair within 1.2 times the sum of its covalent radii, and isn't a bond where anions lie between two metals.", "known_errors": "These ideal interfaces miss our marks against measured ones, which are rough, oxidised and full of defects. Our 52 barriers with HSE06's edges are a mean of 0.6 eV (28%) off, counting three that we couldn't calculate as wholly wrong, and their changes between electrodes 0.47 eV (94%), with 71% of signs right. In GaN the Fermi level always came out too near the valence band, by up to 1.2 eV. In our own tests, HSE06 in the whole stack differed from its edges alone by a mean of 0.15 eV, and by up to 0.7 (25%). An electrode twice as thick moved two stacks' barriers by up to 0.07 eV (3%), and Quantum ESPRESSO matched VASP's PBEsol barriers to a mean of 0.01 eV (under 1%). The barriers' changes on switching also miss our mark. Eight are a mean of 0.7 eV (130%) from measured ones, which is worse than guessing no change. SrRuO₃'s screening length on BaTiO₃ is 2.1 and 3.4 times two measured ones. An electrode twice as thick moved two stacks' changes by 0.05 eV (14 and 10%). Faces of nearly the same energy can have very different barriers, and the search can miss a lower one. Between HfO₂, Hf₀.₅Zr₀.₅O₂ and ZrO₂ on one electrode, beyond the usual shift between those films, 30% of the barriers differed by over 0.25 eV (14% of their mean), and the worst by 2.5 eV, which can reverse the change on switching. So such a difference may come from the face that was found, and not from the film or electrode.", "numerical_checks": "The relaxation took 5 DFT points, and left a largest force of 0.023 eV/Å. With the faces' tails fitted, r²SCAN+rVV10's voltage across the film, as the top's barrier less the bottom's, is 0.69 V, where a plain line gives 0.48. A single point with spin ended with no moment over 0.05 µB. A finer k-mesh moves PBEsol's barriers by up to 0.027 eV (0.6% of its gap), and the voltage across the film from 0.662 to 0.633 V (by 4%).", "the_film's_bulk": {"lattice": "stress-free", "atoms_in_its_cell": 12, "that_cell's_r²SCAN+rVV10_edges_A": [5.221, 5.012, 5.035], "angles_deg": [90.0, 90.0, 90.0], "gaps_eV": {"r²SCAN+rVV10": 4.95, "PBEsol": 4.36, "LDA": 4.28, "RPBE": 4.54, "TASK": 5.82, "HSE06": 6.12}, "the_polar_phase's_r²SCAN+rVV10_polarisation_across_the_film_uC_per_cm2": 54.8, "its_PBEsol_optical_permittivity": 5.0}, "the_electrodes": {"crystal": "bcc Ta", "face": "Ta(110)", "r²SCAN+rVV10_bulk_a_b_c_A": [3.295, 3.295, 3.295], "principal_strains_to_fit_the_film_percent": [-2.7, -4.4], "atomic_planes": 5, "atoms_in_its_first_plane": {"Ta": 11}}, "on_switching": {"about": "The downward state is the upward one inverted. Each polarity has its own lowest interfaces, so these include any change in their bonding or registry, which a real electrode may not follow. The effective screening length is ε₀ times the barrier's change over the displacement field's, and is negative where that bonding outweighs the imperfect screening.", "either_electrode": {"electron_barrier_with_the_polarisation_pointing_away_less_towards_it_eV": {"r²SCAN+rVV10": -0.69, "PBEsol": -0.66, "LDA": -0.66, "RPBE": -0.68, "TASK": -0.72, "the_methods_agree_in_sign": "yes", "PBEsol_on_a_finer_k-mesh": -0.63}, "r²SCAN+rVV10_effective_screening_length_A": -0.05}}, "polarised_upwards": {"outcome": "It stays polar, with 109% of the bulk's polarisation across its middle.", "between_the_outermost_cation_planes_A": 17.5, "barriers_at_the_bottom_and_top_eV": {"HSE06's edges on r²SCAN+rVV10's line-up": {"for_electrons": [1.78, 2.47], "for_holes": [4.4, 3.7]}, "r²SCAN+rVV10": {"for_electrons": [1.35, 2.05], "for_holes": [3.65, 2.95]}, "PBEsol": {"for_electrons": [1.11, 1.78], "for_holes": [3.31, 2.64]}, "LDA": {"for_electrons": [1.04, 1.7], "for_holes": [3.3, 2.64]}, "RPBE": {"for_electrons": [1.23, 1.91], "for_holes": [3.37, 2.69]}, "TASK": {"for_electrons": [1.77, 2.49], "for_holes": [4.11, 3.38]}, "PBEsol_on_a_finer_k-mesh": {"for_electrons": [1.14, 1.77], "for_holes": [3.28, 2.65]}}, "upward_field_in_the_film_MV_per_cm": {"r²SCAN+rVV10": 4.0, "PBEsol": 3.8, "LDA": 3.8, "RPBE": 3.9, "TASK": 4.1}, "r²SCAN+rVV10_in_the_middle": {"upward_polarisation_of_its_structure_at_no_field_uC_per_cm2": 60.0, "upward_displacement_field_uC_per_cm2": 61.7, "strain_across_the_film_percent": -0.3}, "r²SCAN+rVV10_cation_planes_from_the_bottom": {"height_A": [0.0, 2.48, 5.0, 7.52, 10.03, 12.54, 15.03, 17.5], "cations'_offset_above_their_layer's_anions_A": [null, 0.3, 0.31, 0.31, 0.31, 0.32, 0.32, null], "that_offset_in_the_bulk_A": [0.29, 0.29, 0.29, 0.29, 0.29, 0.29, 0.29, 0.29], "states_at_the_Fermi_level_per_eV_and_cation": [0.13, 0.0056, 0.00054, 4.6e-05, 7.9e-05, 0.0011, 0.012, 0.22], "cations'_mean_Bader_charge_e": [2.36, 2.65, 2.65, 2.65, 2.66, 2.66, 2.65, 2.21]}, "r²SCAN+rVV10_interfaces": {"bottom": {"outermost_cations_to_the_electrode's_first_plane_A": 2.9, "that_plane's_buckling_A": 0.18, "outermost_non-metals'_heights_beyond_those_cations_A": {"O": [1.3, 1.34, 1.36, 1.51, 1.62, 1.65]}, "contacts_from_the_film_to_the_electrode": [{"pair": "O–Ta", "per_nm2": 22.9, "shortest_and_mean_A": [2.11, 2.23]}, {"pair": "Hf–Ta", "per_nm2": 29.3, "shortest_and_mean_A": [2.95, 3.54]}], "Bader_charge_of_the_electrode's_nearer_half_e_per_nm2": 4.86, "outermost_non-metals'_mean_Bader_charges_e": {"O": -1.34}, "search": "PET-MAD relaxed 192 structures, and DFT tried 4. In J/m² over the chosen one they had 0.00, 0.04, 0.05, 0.05 in r²SCAN+rVV10, roughly, and 0.00, 0.02, 0.02, 0.08 on PET-MAD."}, "top": {"outermost_cations_to_the_electrode's_first_plane_A": 2.63, "that_plane's_buckling_A": 0.69, "outermost_non-metals'_heights_beyond_those_cations_A": {"O": [0.2, 0.25, 0.42, 0.46, 0.55, 1.04]}, "contacts_from_the_film_to_the_electrode": [{"pair": "O–Ta", "per_nm2": 8.9, "shortest_and_mean_A": [2.02, 2.09]}, {"pair": "Hf–Ta", "per_nm2": 36.9, "shortest_and_mean_A": [2.92, 3.45]}], "Bader_charge_of_the_electrode's_nearer_half_e_per_nm2": 0.78, "outermost_non-metals'_mean_Bader_charges_e": {"O": -1.32}, "search": "PET-MAD relaxed 192 structures, and DFT tried 4. In J/m² over the chosen one they had 0.00, 0.04, 0.06, 0.10 in r²SCAN+rVV10, roughly, and 0.00, 0.04, 0.06, 0.06 on PET-MAD."}}, "r²SCAN+rVV10_structure": {"formula": "O96Hf48Ta55", "cell_A": [[5.221, 0.0, 0.0], [0.0, 15.035, 0.0], [-0.068, 4.457, 32.723]], "only_these_atoms_are_printed": "those from 0.7 Å inside the outermost cations' planes to 3.7 Å outside", "atoms_x_y_z_A": "Ta 2.39 2.76 -2.98; Ta 0.74 10.82 -2.97; Ta 3.23 12.25 -2.97; Ta 0.41 13.62 -2.95; Ta 1.09 8.02 -2.92; Ta 3.45 9.43 -2.92; Ta 3.99 6.70 -2.89; Ta 4.65 4.08 -2.88; Ta 0.03 1.40 -2.82; Ta 1.70 5.38 -2.81; Ta 2.83 0.05 -2.80; O 1.51 12.28 -1.65; O 4.28 10.91 -1.62; O 1.10 15.00 -1.51; O 1.57 9.42 -1.36; O 3.78 13.65 -1.34; O 4.24 8.23 -1.30; Hf 2.49 7.64 -0.07; Hf 2.41 2.51 -0.04; Hf 5.05 5.03 -0.02; Hf 4.95 14.94 0.01; Hf 5.08 9.88 0.01; Hf 2.49 12.52 0.12; O 0.79 6.64 0.65; O 0.69 1.58 0.67; O 3.37 6.00 0.68; Hf 0.11 7.56 17.46; Hf 2.71 14.94 17.48; Hf 2.74 5.01 17.49; Hf 0.16 12.60 17.49; Hf 0.06 2.49 17.54; Hf 2.73 9.78 17.54; O 2.09 6.94 17.70; O 4.73 5.64 17.75; O 0.79 0.63 17.92; O 3.38 1.74 17.96; O 4.16 11.11 18.05; O 1.54 11.26 18.54; Ta 2.13 7.19 19.79; Ta 4.93 5.62 19.82; Ta 0.75 0.30 19.93; Ta 3.17 1.81 19.97; Ta 4.03 11.26 20.08; Ta 1.25 12.63 20.21; Ta 1.60 9.87 20.23; Ta 4.51 8.43 20.24; Ta 3.57 14.04 20.31; Ta 2.53 4.53 20.41; Ta 0.37 2.98 20.47"}}, "run_times": ["r²SCAN+rVV10 relaxation of the film's bulk crystal in VASP (12 atoms): 678 s on 32 vCPUs (AMD EPYC).", "r²SCAN+rVV10, PBEsol, LDA, RPBE, TASK band edges of the film's bulk crystal in VASP (12 atoms): 100 s on 32 vCPUs (AMD EPYC).", "HSE06 band edges of the film's bulk crystal in VASP (12 atoms): 1,671 s on 32 vCPUs (AMD EPYC).", "r²SCAN+rVV10 Berry phases and PBEsol optical permittivity of the film's bulk crystal in VASP (12 atoms): 1,045 s on 32 vCPUs (AMD EPYC).", "r²SCAN+rVV10 relaxation of an electrode's bulk crystal in VASP (2 atoms): 173 s on 16 vCPUs (AMD EPYC).", "search for an interface's structure with the learned potential PET-MAD, 2 runs (127 atoms): 557 to 598 s each on 32 vCPUs (AMD EPYC).", "first relaxation of a capacitor with the learned potential PET-MAD, 8 runs (163 to 199 atoms): 18 to 32 s each on 8 vCPUs (AMD EPYC, Intel Xeon).", "r²SCAN+rVV10 relaxation of a capacitor in VASP, with steps from PET-MAD, 9 runs (163 to 199 atoms): 2,097 to 8,264 s each on 32 vCPUs (AMD EPYC).", "r²SCAN+rVV10 single point of a capacitor in VASP, with Bader charges by critic2 (199 atoms): 1,962 s on 32 vCPUs (Intel Xeon).", "PBEsol, LDA, RPBE single points of a capacitor in VASP (199 atoms): 2,237 s on 32 vCPUs (AMD EPYC).", "PBEsol single point of a capacitor in VASP (199 atoms): 1,712 s on 32 vCPUs (AMD EPYC).", "r²SCAN+rVV10 single point of a capacitor with spin in VASP (199 atoms): 4,312 s on 32 vCPUs (AMD EPYC).", "TASK single point of a capacitor in VASP (199 atoms): 1,968 s on 32 vCPUs (AMD EPYC).", "r²SCAN+rVV10 band edges and Berry phase of a crystal that repeats the film's middle in VASP (12 atoms): 246 s on 32 vCPUs (AMD EPYC)."]}